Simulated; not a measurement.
{"material": "AgMg(110) on W₂B(101) (CuAl₂ structure)", "family": "metal films on borides", "design": {"metal": "AgMg(110)", "substrate": "W2B(101)"}, "interface": "AgMg(110) on W₂B(101) (CuAl₂ structure)", "metal_structure": "caesium chloride", "model": "A clean film on a clean face, at 0 K. It is strained to a common cell with at least six of its atoms to a layer, and never to a smaller one or a multiple of that, even where the two lattices match, so it usually meets the face at many different sites. The work of adhesion is the work to part them, or twice the metal's surface energy if that is less. The contact angle follows from it by the Young–Dupré equation.", "method": "r²SCAN+rVV10 with PAW at 450 eV, in the DFT code. The learned potential PET-MAD searched for the face's reconstruction and the film's placing, and DFT relaxed the lowest that it found, with the ceramic's lower half held and the film's outer layers rigid. There is no dipole correction. Each material's crystal and surface energy, and an insulator's band edges, were calculated once beforehand, and aren't among this design's timed runs.", "check_against_measurements": {"summary": "The work of adhesion was compared with published wetting, mostly read at second hand (Samsonov 1973, Passerone 2006 and 2007, and others). Nearly all is of liquid drops, whose works were divided by 0.78, the median ratio of the liquids' measured tensions to the calculated surface energies. On 18 pairs, changes were 1.21 J/m² off, against 1.36 for predicting none. All 18 were calculated to wet fully, though 13 were measured at over 90°, perhaps on oxidised faces. Each value is then twice the metal's surface energy, whatever the substrate. With one disputed pair, Cu on TiB₂, the method is no better than predicting no change. The height is unchecked. Those pairs are all on TiB₂, ZrB₂ and HfB₂, so the other borides are unchecked, as are films of Sb, Bi and compounds.", "properties": {"work of adhesion": {"bar": "missed, with an error in a change of 1.21 J/m² where at most 0.45 was allowed, and 55% of signs right where 80% were needed", "least_change_taken_as_resolved": "1.3 J/m²"}}}, "warnings": ["The film is perfectly ordered, and none of its elements is let gather at a face. Its contact angle is only formal."], "work_of_adhesion_J_per_m2": 2.18, "work_to_part_J_per_m2": 3.02, "work_to_part_before_sides_relax_J_per_m2": 3.44, "work_to_part_by_PET_MAD_J_per_m2": 2.53, "given_back_as_sides_relax_J_per_m2": {"film": 0.3, "ceramic": 0.12}, "contact_angle_degrees": 0, "metal_surface_energy_J_per_m2": 1.09, "ceramic_surface_energy_mean_of_both_faces_J_per_m2": 3.9, "first_layer_above_highest_ceramic_atom_angstrom": 2.02, "first_layer_to_nearest_ceramic_atom": {"Ag–W": {"least_angstrom": 2.74, "mean_angstrom": 2.81, "film_atoms": 4, "film_atoms_near_the_least": 4, "near_means_within_angstrom": 0.35}, "Ag–B": {"least_angstrom": 2.65, "mean_angstrom": 2.97, "film_atoms": 4, "film_atoms_near_the_least": 3, "near_means_within_angstrom": 0.35}, "Mg–W": {"least_angstrom": 2.8, "mean_angstrom": 2.88, "film_atoms": 4, "film_atoms_near_the_least": 4, "near_means_within_angstrom": 0.35}, "Mg–B": {"least_angstrom": 2.42, "mean_angstrom": 2.86, "film_atoms": 4, "film_atoms_near_the_least": 2, "near_means_within_angstrom": 0.35}}, "in_the_top_angstrom_of_a_cell_of_the_bare_face": "2 W and 1 B", "area_angstrom2": 60.8, "film_principal_strains": [0.0339, -0.0379], "angle_as_laid_between_film_shortest_in_plane_bond_and_face_shortest_repeat_degrees": 34.6, "k_mesh": [6, 2, 1], "crystals": ["W₂B is indexed in I4/mcm, with a = 5.551 Å, c = 4.748 Å, as DFT relaxed it. It started from the Crystallography Open Database's entry 1511333, which PET-MAD relaxed first.", "AgMg is indexed in Pm-3m, with a = 3.288 Å, as DFT relaxed it. It started from the Crystallography Open Database's entry 1509456, which PET-MAD relaxed first."], "structure_relaxed_by_PET_MAD": {"cell_angstrom": [[4.587, 0.0, 0.0], [0.901, 13.259, 0.0], [0.0, 0.0, 29.479]], "elements": ["W", "W", "W", "B", "B", "B", "W", "W", "W", "W", "W", "W", "B", "B", "B", "W", "W", "W", "W", "W", "W", "B", "B", "B", "W", "W", "W", "W", "W", "W", "B", "B", "B", "W", "W", "W", "W", "W", "W", "B", "B", "B", "W", "W", "W", "W", "W", "W", "B", "B", "B", "W", "W", "W", "Mg", "Mg", "Mg", "Mg", "Ag", "Ag", "Ag", "Ag", "Mg", "Mg", "Mg", "Mg", "Ag", "Ag", "Ag", "Ag", "Mg", "Mg", "Mg", "Mg", "Ag", "Ag", "Ag", "Ag", "Mg", "Mg", "Mg", "Mg", "Ag", "Ag", "Ag", "Ag"], "positions_angstrom": [[2.507, 3.834, 5.5], [1.278, 8.253, 5.5], [4.636, 12.673, 5.5], [0.29, 3.282, 5.567], [3.648, 7.701, 5.567], [2.42, 12.121, 5.567], [1.369, 1.168, 5.92], [4.728, 5.588, 5.92], [3.499, 10.007, 5.92], [3.676, 1.873, 7.037], [2.447, 6.293, 7.037], [1.218, 10.713, 7.037], [3.623, 4.243, 7.468], [2.394, 8.662, 7.468], [1.165, 13.082, 7.468], [1.34, 3.646, 7.722], [4.699, 8.066, 7.722], [3.47, 12.485, 7.722], [1.353, 1.282, 8.917], [4.712, 5.702, 8.917], [3.483, 10.122, 8.917], [3.645, 0.716, 9.205], [2.416, 5.136, 9.205], [1.187, 9.555, 9.205], [3.569, 3.076, 9.494], [2.34, 7.495, 9.494], [1.111, 11.915, 9.494], [1.277, 3.695, 10.748], [4.626, 8.102, 10.761], [3.393, 12.527, 10.731], [2.457, 1.62, 10.983], [1.235, 6.022, 11.001], [4.571, 10.443, 10.996], [0.153, 1.077, 11.313], [3.517, 5.499, 11.333], [2.27, 9.903, 11.328], [3.492, 3.134, 12.507], [2.226, 7.538, 12.531], [0.994, 11.965, 12.49], [1.147, 2.596, 12.868], [4.458, 7.018, 12.935], [3.233, 11.429, 12.882], [2.38, 0.536, 13.11], [1.168, 4.95, 13.197], [4.472, 9.389, 13.171], [0.09, 1.12, 14.384], [3.458, 5.505, 14.452], [2.152, 9.988, 14.42], [4.72, 3.42, 14.561], [3.43, 7.834, 14.504], [2.192, 12.289, 14.434], [2.434, 2.824, 14.79], [1.127, 7.411, 14.849], [4.46, 11.892, 14.804], [6.701, 11.887, 16.815], [6.59, 15.262, 17.126], [6.764, 18.335, 16.467], [7.429, 22.036, 17.292], [4.307, 13.798, 16.968], [4.436, 17.025, 17.201], [4.66, 20.075, 17.01], [5.221, 22.876, 16.307], [4.348, 11.89, 19.094], [4.493, 15.252, 19.395], [4.755, 18.616, 19.392], [5.045, 21.92, 19.312], [6.718, 13.494, 19.265], [6.883, 16.999, 19.276], [7.16, 20.164, 19.285], [7.462, 23.641, 19.483], [6.63, 11.959, 21.654], [6.855, 15.273, 21.654], [7.08, 18.588, 21.654], [7.305, 21.903, 21.654], [4.449, 13.616, 21.654], [4.674, 16.931, 21.654], [4.899, 20.245, 21.654], [5.124, 23.56, 21.654], [4.336, 11.959, 23.979], [4.561, 15.273, 23.979], [4.787, 18.588, 23.979], [5.012, 21.903, 23.979], [6.742, 13.616, 23.979], [6.968, 16.931, 23.979], [7.193, 20.245, 23.979], [7.418, 23.56, 23.979]]}, "structure_relaxed_by_DFT": {"cell_angstrom": [[4.587, 0.0, 0.0], [0.901, 13.259, 0.0], [0.0, 0.0, 29.479]], "elements": ["W", "W", "W", "B", "B", "B", "W", "W", "W", "W", "W", "W", "B", "B", "B", "W", "W", "W", "W", "W", "W", "B", "B", "B", "W", "W", "W", "W", "W", "W", "B", "B", "B", "W", "W", "W", "W", "W", "W", "B", "B", "B", "W", "W", "W", "W", "W", "W", "B", "B", "B", "W", "W", "W", "Mg", "Mg", "Mg", "Mg", "Ag", "Ag", "Ag", "Ag", "Mg", "Mg", "Mg", "Mg", "Ag", "Ag", "Ag", "Ag", "Mg", "Mg", "Mg", "Mg", "Ag", "Ag", "Ag", "Ag", "Mg", "Mg", "Mg", "Mg", "Ag", "Ag", "Ag", "Ag"], "positions_angstrom": [[2.507, 3.834, 5.5], [1.278, 8.253, 5.5], [4.636, 12.673, 5.5], [0.29, 3.282, 5.567], [3.648, 7.701, 5.567], [2.42, 12.121, 5.567], [1.369, 1.168, 5.92], [4.728, 5.588, 5.92], [3.499, 10.007, 5.92], [3.676, 1.873, 7.037], [2.447, 6.293, 7.037], [1.218, 10.713, 7.037], [3.623, 4.243, 7.468], [2.394, 8.662, 7.468], [1.165, 13.082, 7.468], [1.34, 3.646, 7.722], [4.699, 8.066, 7.722], [3.47, 12.485, 7.722], [1.353, 1.282, 8.917], [4.712, 5.702, 8.917], [3.483, 10.122, 8.917], [3.645, 0.716, 9.205], [2.416, 5.136, 9.205], [1.187, 9.555, 9.205], [3.569, 3.076, 9.494], [2.34, 7.495, 9.494], [1.111, 11.915, 9.494], [1.277, 3.71, 10.737], [4.627, 8.108, 10.757], [3.39, 12.531, 10.728], [2.454, 1.621, 10.971], [1.231, 6.026, 10.998], [4.582, 10.435, 10.968], [0.148, 1.096, 11.299], [3.513, 5.526, 11.323], [2.272, 9.926, 11.322], [3.501, 3.143, 12.483], [2.23, 7.539, 12.524], [0.982, 11.967, 12.473], [1.16, 2.61, 12.833], [4.471, 7.031, 12.922], [3.216, 11.453, 12.899], [2.381, 0.549, 13.083], [1.169, 4.94, 13.18], [4.473, 9.4, 13.148], [0.107, 1.139, 14.337], [3.467, 5.491, 14.406], [2.154, 9.965, 14.393], [4.689, 3.423, 14.568], [3.419, 7.842, 14.511], [2.185, 12.267, 14.392], [2.418, 2.843, 14.754], [1.113, 7.456, 14.83], [4.446, 11.931, 14.785], [6.676, 11.898, 16.784], [6.554, 15.285, 17.064], [6.754, 18.349, 16.418], [7.44, 22.054, 17.24], [4.274, 13.859, 16.866], [4.41, 17.034, 17.156], [4.658, 20.098, 16.938], [5.221, 22.961, 16.366], [4.342, 11.884, 18.964], [4.485, 15.248, 19.333], [4.738, 18.62, 19.339], [5.035, 21.91, 19.247], [6.731, 13.511, 19.23], [6.869, 16.999, 19.222], [7.12, 20.118, 19.148], [7.454, 23.654, 19.438], [6.626, 11.956, 21.591], [6.851, 15.271, 21.591], [7.076, 18.586, 21.591], [7.301, 21.9, 21.591], [4.445, 13.614, 21.591], [4.67, 16.928, 21.591], [4.895, 20.243, 21.591], [5.12, 23.558, 21.591], [4.332, 11.956, 23.916], [4.557, 15.271, 23.916], [4.782, 18.586, 23.916], [5.008, 21.9, 23.916], [6.738, 13.614, 23.916], [6.963, 16.928, 23.916], [7.189, 20.243, 23.916], [7.414, 23.558, 23.916]]}, "work_of_adhesion_is_capped": "The calculated work to part is larger than the metal's own work of cohesion, so the work of adhesion is the latter. The work to part is the interface's, and a margin of under about 0.1 J/m² doesn't settle which would break first.", "run_times": ["search of a film's placings with PET-MAD (86 atoms): 48 s on 16 vCPUs (Intel Xeon).", "r²SCAN+rVV10 relaxation of a slab, 5 runs (32 to 86 atoms): 67 to 310 s each on 16 vCPUs (AMD EPYC)."]}